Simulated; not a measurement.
{"material": "amorphous SiO₂/largely crystalline HfO₂ with an oxide layer of 50% Ag and 50% Ge", "family": "dipole layers between amorphous silica and largely crystalline hafnia", "design": {"dopant": "Ag", "codopant": "Ge", "share": 50}, "added_cations_1e14_per_cm2": {"Ag": 3.63, "Ge": 3.63}, "method": "Learned potentials made this structure. NEP89 quenched the two films, and PET-MAD relaxed them, and then, with every mass set to 25 u, melted the middle of the stack at 5000 K, held it at 3200 K for 4.5 ps, cooled it to 1400 K in 9 ps and then to 100 K, and relaxed it. r²SCAN at 500 eV (PAW, Γ point, dipole correction) then relaxed it for up to 12 steps, towards 0.12 eV/Å. Atoms tagged 0 stayed where the potentials put them, and those tagged 2 moved as one body. The undoped stacks' and crystalline oxides' values were calculated beforehand in the DFT code, with the same PAW files. A threshold shift is the vacuum step of a blank, which is the same stack with a layer of HfO₂, less this stack's.", "check_against_measurements": "This method missed its check: for six elements, differences between mean shifts were 0.32 V off, where 0.25 was allowed and predicting no change gives 0.44. That supports a large change's direction, and not its size. The other quantities are unchecked. No measured shift was compared for Ag. No measured shift was compared for Ge.", "limits": "There is no silicon channel, gate metal or fixed charge, and the layer was put at the interface by hand. The potentials have no explicit long-range electrostatics. PET-MAD's energies favour large dipoles more than r²SCAN's do, so it probably exaggerates differences between layers. The slab's free faces can set its gap. The melt's height is fixed by an assumed volume for each oxide, which the added thickness mostly repeats.", "note": "This is one small glass. Its step scatters from glass to glass by 0.6 to 1.2 V, depending on the layer, so only the mean of many is a prediction. A state's shares are as the DFT code divides it among the atoms, and another division would give other shares.", "zero_of_the_shifts": "The blank only adds HfO₂ to HfO₂, which should shift nothing, yet its vacuum step lies 0.26 ± 0.05 V from that of the stack with no layer, for an unknown cause. So the zero of these shifts is unsure by about that much, and those from the blank were mostly more negative than the measured ones.", "threshold_shift_of_all_cells_V": {"mean": -0.768, "standard_error": 0.079, "cells": 123, "mean_from_the_stack_with_no_layer": -0.512}, "r2SCAN": {"vacuum_step_hafnia_less_silica_eV": -0.969, "slab_gap_eV": 2.128, "highest_filled_state_shares": {"Si": 0.01, "O": 0.35, "Hf": 0.02, "Ge": 0.0, "Ag": 0.62}, "lowest_empty_state_shares": {"Si": 0.03, "O": 0.46, "Hf": 0.03, "Ge": 0.25, "Ag": 0.23}, "threshold_shift_V": -1.114, "largest_force_left_eV_per_angstrom": 0.09, "dopants": {"Ag": {"effective_coordination_number": 3.0, "oxygen_bond_angstrom": 2.255, "share_of_its_oxygens_on_Si": 0.38, "share_of_its_oxygens_on_Hf": 0.69}, "Ge": {"effective_coordination_number": 3.96, "oxygen_bond_angstrom": 1.763, "share_of_its_oxygens_on_Si": 0.6, "share_of_its_oxygens_on_Hf": 0.33}}, "Si_O_Si_bridges": 42, "oxygens_on_one_Si": 12, "O_O_bonds": 0}, "structure_from_the_learned_potentials": {"cell_angstrom": [10.5, 10.5, 29.0], "elements": "Si Si Si O O Si O Si O O O O O Si O Si O Si O O O Si O O Si O O O O O Si Si Si O Si Si O Si O O O O Si O Si O O O O O Si Si O O O Si Si O O O Si O O Si O O O O O O O O Hf O O O Hf O O O O O O O O O O O Hf Hf O O O O Hf O Hf Hf Hf Hf Hf O O O O Hf O Hf O Hf Hf O O O O Hf O O Hf O Hf Hf Hf O O Hf Hf O Hf Hf O O O O Hf O O O O O O O O O O Ge Ge Ag Ag O O O Ge O Ag O Ag O Ge O O O", "tags": "100000100111101010100010000011111100110000011010001111111110111101101000122212212212222111111221112121211212122211211122211221112212212111221221111111111111111111", "positions_angstrom": [[3.951, 5.812, 12.146], [4.351, 6.326, 8.966], [2.448, 8.462, 8.117], [2.838, 4.144, 6.277], [7.627, 9.33, 5.42], [5.653, 1.527, 7.867], [5.195, 0.72, 9.172], [7.677, 0.293, 6.114], [6.146, 0.677, 6.547], [9.205, 1.045, 16.077], [4.0, 7.851, 15.96], [4.045, 6.36, 10.601], [3.96, 6.78, 13.459], [7.079, 5.138, 6.22], [0.813, 9.265, 13.986], [1.261, 4.443, 6.527], [1.195, 3.567, 10.511], [0.442, 7.311, 6.468], [5.084, 9.096, 10.767], [1.574, 8.473, 6.734], [0.241, 3.421, 5.726], [9.214, 2.897, 6.042], [8.384, 5.368, 12.322], [8.537, 1.519, 5.383], [8.112, 7.9, 6.05], [5.745, 7.101, 8.808], [7.882, 7.853, 7.67], [10.353, 6.924, 7.919], [9.307, 4.138, 9.971], [9.471, 7.808, 12.643], [0.085, 7.547, 9.411], [9.045, 10.021, 10.598], [8.187, 6.873, 12.962], [0.369, 6.145, 10.21], [7.291, 6.694, 8.66], [4.309, 4.074, 6.956], [7.535, 9.833, 11.187], [8.265, 10.437, 15.406], [3.362, 9.729, 8.465], [4.557, 2.524, 7.268], [8.149, 4.062, 5.658], [8.451, 0.153, 7.532], [8.473, 1.536, 8.4], [9.454, 8.637, 9.807], [4.221, 10.143, 9.832], [7.405, 5.312, 7.811], [1.47, 8.385, 9.409], [3.285, 7.091, 8.032], [7.002, 2.208, 8.47], [9.685, 7.836, 5.615], [6.315, 9.042, 11.902], [8.136, 4.89, 10.793], [7.932, 6.345, 10.07], [2.54, 5.004, 12.225], [8.353, 4.54, 16.375], [9.974, 9.292, 13.154], [3.682, 1.235, 12.255], [9.058, 0.94, 9.796], [10.131, 10.167, 11.782], [4.376, 4.826, 8.39], [2.488, 3.607, 11.412], [5.163, 4.778, 12.501], [2.558, 2.395, 12.497], [0.328, 4.605, 9.626], [0.984, 4.418, 8.147], [3.275, 0.385, 10.938], [5.797, 9.617, 13.33], [9.368, 2.627, 7.64], [3.68, 0.41, 13.632], [7.318, 6.586, 5.485], [1.026, 5.926, 5.889], [5.529, 4.662, 6.03], [1.246, 9.865, 19.491], [3.684, 6.377, 21.794], [6.172, 1.131, 23.553], [3.685, 9.876, 21.796], [6.284, 3.052, 19.466], [6.214, 6.377, 21.597], [0.967, 6.373, 21.618], [5.049, 2.98, 17.93], [6.171, 4.628, 23.551], [3.372, 1.123, 23.614], [10.408, 1.118, 19.912], [8.612, 8.125, 23.617], [0.926, 4.624, 23.574], [6.172, 8.133, 23.547], [8.941, 2.87, 21.802], [4.971, 8.071, 19.919], [6.307, 9.739, 19.541], [3.642, 8.049, 18.174], [5.849, 5.59, 15.252], [10.321, 4.595, 19.968], [6.898, 3.831, 10.666], [6.214, 9.884, 21.593], [2.223, 6.374, 23.197], [5.313, 1.145, 19.82], [1.042, 6.39, 19.458], [9.112, 4.426, 18.229], [10.059, 1.122, 22.097], [9.346, 1.14, 18.054], [7.464, 9.875, 23.181], [4.881, 6.306, 17.977], [0.968, 9.875, 21.616], [2.576, 9.857, 17.802], [2.301, 4.61, 19.604], [2.223, 2.872, 23.197], [10.464, 2.919, 17.945], [10.056, 4.622, 22.099], [7.515, 4.81, 19.424], [7.464, 6.375, 23.184], [2.223, 9.874, 23.198], [8.941, 9.873, 21.8], [2.298, 8.126, 19.721], [7.521, 8.015, 19.631], [6.216, 2.873, 21.594], [1.312, 2.817, 19.475], [7.978, 2.548, 18.552], [2.489, 1.076, 19.66], [7.464, 2.871, 23.183], [3.372, 8.124, 23.613], [4.803, 4.626, 22.078], [3.595, 4.639, 18.041], [6.287, 6.394, 19.399], [0.968, 2.868, 21.615], [3.687, 2.875, 21.798], [8.956, 8.264, 18.208], [3.893, 1.113, 18.063], [5.073, 9.76, 17.994], [4.802, 8.128, 22.075], [4.804, 1.126, 22.077], [9.963, 6.403, 18.09], [0.927, 8.126, 23.574], [8.61, 4.621, 23.615], [3.33, 4.932, 15.893], [10.057, 8.124, 22.099], [5.004, 4.659, 19.936], [7.988, 10.317, 18.754], [8.2, 9.114, 16.367], [0.928, 1.126, 23.574], [8.614, 1.121, 23.616], [10.274, 8.172, 19.944], [8.942, 6.374, 21.805], [3.37, 4.626, 23.612], [2.356, 6.431, 17.894], [8.144, 6.786, 14.57], [4.236, 6.266, 15.228], [5.179, 0.201, 14.658], [3.233, 2.802, 15.18], [6.07, 8.576, 16.088], [5.222, 1.869, 12.173], [8.736, 9.978, 13.94], [10.41, 9.778, 17.939], [7.435, 5.909, 15.908], [3.864, 3.421, 10.52], [1.506, 9.719, 15.923], [4.233, 0.89, 15.992], [2.751, 8.646, 13.264], [7.394, 6.859, 17.422], [5.4, 3.439, 11.409], [6.771, 0.644, 15.262], [2.597, 2.769, 17.79], [6.832, 7.539, 12.288]]}, "structure_after_r2SCAN": {"cell_angstrom": [10.5, 10.5, 29.0], "elements": "Si Si Si O O Si O Si O O O O O Si O Si O Si O O O Si O O Si O O O O O Si Si Si O Si Si O Si O O O O Si O Si O O O O O Si Si O O O Si Si O O O Si O O Si O O O O O O O O Hf O O O Hf O O O O O O O O O O O Hf Hf O O O O Hf O Hf Hf Hf Hf Hf O O O O Hf O Hf O Hf Hf O O O O Hf O O Hf O Hf Hf Hf O O Hf Hf O Hf Hf O O O O Hf O O O O O O O O O O Ge Ge Ag Ag O O O Ge O Ag O Ag O Ge O O O", "tags": "100000100111101010100010000011111100110000011010001111111110111101101000122212212212222111111221112121211212122211211122211221112212212111221221111111111111111111", "positions_angstrom": [[3.946, 5.809, 12.12], [4.351, 6.326, 8.966], [2.448, 8.462, 8.117], [2.838, 4.144, 6.277], [7.627, 9.33, 5.42], [5.653, 1.527, 7.867], [5.188, 0.732, 9.169], [7.677, 0.293, 6.114], [6.146, 0.677, 6.547], [9.157, 1.149, 15.938], [3.926, 7.944, 15.85], [4.015, 6.357, 10.581], [3.953, 6.821, 13.391], [7.079, 5.138, 6.22], [0.746, 9.32, 13.947], [1.261, 4.443, 6.527], [1.195, 3.574, 10.51], [0.442, 7.311, 6.468], [5.075, 9.098, 10.736], [1.574, 8.473, 6.734], [0.241, 3.421, 5.726], [9.214, 2.897, 6.042], [8.399, 5.378, 12.305], [8.537, 1.519, 5.383], [8.112, 7.9, 6.05], [5.745, 7.101, 8.808], [7.882, 7.853, 7.67], [10.353, 6.924, 7.919], [9.304, 4.134, 9.958], [9.459, 7.847, 12.556], [0.085, 7.547, 9.411], [9.039, 10.028, 10.56], [8.19, 6.899, 12.899], [0.366, 6.145, 10.21], [7.291, 6.694, 8.66], [4.309, 4.074, 6.956], [7.523, 9.831, 11.12], [8.2, 10.549, 15.275], [3.362, 9.729, 8.465], [4.557, 2.524, 7.268], [8.149, 4.062, 5.658], [8.451, 0.153, 7.532], [8.473, 1.536, 8.4], [9.453, 8.646, 9.769], [4.214, 10.151, 9.823], [7.405, 5.312, 7.811], [1.474, 8.375, 9.408], [3.285, 7.091, 8.032], [7.002, 2.208, 8.47], [9.685, 7.836, 5.615], [6.31, 9.045, 11.861], [8.132, 4.878, 10.788], [7.942, 6.333, 10.057], [2.554, 4.977, 12.238], [8.274, 4.601, 16.266], [9.928, 9.333, 13.089], [3.649, 1.202, 12.244], [9.067, 0.959, 9.784], [10.134, 10.196, 11.726], [4.376, 4.826, 8.39], [2.488, 3.588, 11.413], [5.17, 4.793, 12.476], [2.527, 2.362, 12.485], [0.325, 4.605, 9.626], [0.984, 4.418, 8.147], [3.25, 0.398, 10.898], [5.813, 9.63, 13.28], [9.368, 2.627, 7.64], [3.638, 0.309, 13.572], [7.318, 6.586, 5.485], [1.026, 5.926, 5.889], [5.529, 4.662, 6.03], [1.154, 9.972, 19.369], [3.584, 6.479, 21.657], [6.072, 1.233, 23.416], [3.584, 9.979, 21.659], [6.204, 3.158, 19.331], [6.114, 6.48, 21.46], [0.867, 6.475, 21.48], [4.985, 3.091, 17.795], [6.071, 4.731, 23.414], [3.272, 1.226, 23.477], [10.315, 1.219, 19.774], [8.511, 8.227, 23.48], [0.826, 4.726, 23.437], [6.071, 8.236, 23.41], [8.841, 2.972, 21.665], [4.875, 8.169, 19.784], [6.225, 9.841, 19.405], [3.55, 8.153, 18.058], [5.826, 5.708, 15.122], [10.224, 4.693, 19.838], [6.897, 3.813, 10.681], [6.113, 9.986, 21.456], [2.123, 6.477, 23.06], [5.221, 1.247, 19.676], [0.949, 6.493, 19.322], [9.028, 4.507, 18.114], [9.959, 1.224, 21.96], [9.26, 1.235, 17.916], [7.364, 9.978, 23.044], [4.806, 6.409, 17.83], [0.868, 9.978, 21.479], [2.508, 9.97, 17.704], [2.202, 4.714, 19.483], [2.123, 2.975, 23.06], [10.386, 3.011, 17.813], [9.956, 4.724, 21.962], [7.414, 4.912, 19.282], [7.364, 6.477, 23.047], [2.123, 9.977, 23.06], [8.84, 9.975, 21.663], [2.199, 8.23, 19.596], [7.426, 8.122, 19.494], [6.116, 2.976, 21.457], [1.226, 2.915, 19.346], [7.905, 2.646, 18.442], [2.402, 1.182, 19.543], [7.364, 2.974, 23.046], [3.271, 8.227, 23.476], [4.702, 4.729, 21.941], [3.523, 4.736, 17.947], [6.199, 6.503, 19.263], [0.868, 2.971, 21.478], [3.587, 2.978, 21.661], [8.869, 8.367, 18.082], [3.826, 1.22, 17.948], [5.004, 9.843, 17.858], [4.701, 8.23, 21.938], [4.704, 1.229, 21.94], [9.877, 6.498, 17.964], [0.827, 8.228, 23.437], [8.51, 4.724, 23.478], [3.302, 5.01, 15.807], [9.957, 8.227, 21.962], [4.903, 4.762, 19.792], [7.908, 10.423, 18.633], [8.116, 9.239, 16.254], [0.828, 1.228, 23.437], [8.514, 1.223, 23.479], [10.174, 8.28, 19.81], [8.841, 6.476, 21.668], [3.27, 4.728, 23.475], [2.273, 6.533, 17.774], [8.182, 6.859, 14.508], [4.206, 6.344, 15.163], [5.146, 0.213, 14.602], [3.166, 2.883, 15.084], [6.0, 8.672, 15.986], [5.185, 1.858, 12.202], [8.677, 10.031, 13.832], [10.332, 9.879, 17.81], [7.401, 5.994, 15.802], [3.865, 3.406, 10.524], [1.447, 9.862, 15.832], [4.199, 0.999, 15.898], [2.627, 8.56, 13.348], [7.318, 6.966, 17.292], [5.395, 3.42, 11.426], [6.73, 0.787, 15.106], [2.527, 2.874, 17.677], [6.826, 7.537, 12.23]]}, "run_times": ["melt and quench of 2 cells with the learned potential PET-MAD, 64 runs (162 atoms): 2,078 to 6,622 s each on 4 vCPUs (AMD EPYC, Intel Xeon).", "r²SCAN relaxation, 127 runs (162 atoms): 109 to 910 s each on 16 vCPUs (AMD EPYC, Intel Xeon).", "HSE06 single point, 3 runs (162 atoms): 580 to 706 s each on 16 vCPUs (AMD EPYC)."]}